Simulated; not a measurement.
{"formula": "NH4LiBeF4", "space_group": "Pna2_1", "property": "spin–orbit splittings at the band edges", "method": {"name": "r²SCAN with spin–orbit coupling", "program": "dft", "known_error": "In our tests on 11 semiconductors with no atom heavier than tellurium, r²SCAN's split-off energies were typically 5% under the measured ones (in Carrier and Wei, arXiv:cond-mat/0403409), while its gaps are usually too narrow, and its spin splittings have had only one test against measurement (Sakano et al., arXiv:1205.3005)."}, "notes": ["The bands, and so the gap, were made self-consistent with spin–orbit coupling, with no atom moved.", "The remaining notes are on the crystal's structure and ground state.", "The gap in r²SCAN is typically 20 to 30% too narrow, by our tests."], "structure": {"cell": {"a": 8.693, "b": 8.954, "c": 5.108}, "sites": [["Li", "4a", 0.1906, 0.0856, 0], ["Be", "4a", 0.201, 0.9148, 0.5002], ["N", "4a", 0.0029, 0.7338, 0.0108], ["H", "4a", 0.002, 0.2321, 0.3202], ["H", "4a", 0.0103, 0.8254, 0.1298], ["H", "4a", 0.0953, 0.3245, 0.559], ["H", "4a", 0.0988, 0.6681, 0.0414], ["F", "4a", 0.0218, 0.909, 0.4978], ["F", "4a", 0.2395, 0.2698, 0.1224], ["F", "4a", 0.2421, 0.4322, 0.7123], ["F", "4a", 0.2454, 0.5529, 0.1609]], "relaxed_in": "r²SCAN", "starting_structure": "a calculated one from the Materials Cloud three-dimensional crystals database, as copied in the data set Massive Atomic Diversity"}, "values": {"r²SCAN_gap_without_the_coupling_eV": 7.65, "r²SCAN_gap_with_the_coupling_eV": 7.65, "valence_top_at": "Γ", "conduction_bottom_at": "Γ", "valence_spin_splitting_meV": 0, "valence_spin_splitting_coefficient_α_eV_Å": "under 0.05", "conduction_spin_splitting_meV": 0, "conduction_spin_splitting_coefficient_α_eV_Å": "under 0.05"}, "ground_state": {"method": "r²SCAN", "program": "dft", "energy_above_hull_meV_per_atom": 0, "magnetic_order": "none"}, "notes_on_the_results": {"notes": ["Without the coupling, neither edge is a threefold level that lies clear of the other bands, so no split-off energy is given.", "Spins at the valence edge: the band's two branches lie within 1 meV of each other. Near Γ they have no splitting that is linear in k, or one with a coefficient under 0.05 eV Å. The fit gives about 0.014, which is too small to be resolved here.", "Spins at the conduction edge: the band's two branches lie within 1 meV of each other. Near Γ they have no splitting that is linear in k, or one with a coefficient under 0.05 eV Å."]}, "run_times": {"this_property": ["r²SCAN+SOC single point with band energies (44 atoms, 24 k-points, with a search for the band edges over many further k-points): 1.8 min on 16 vCPUs (AMD EPYC)."]}}